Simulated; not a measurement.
{"series": "Hf0.5Zr0.5O2 with n Mg on cation sites and n anion vacancies, in a cell of 32 formula units, as a (111) film at +2% strain", "what_changes": "the number n", "about": "These values are gathered from the members' own records, and the series may have further members that aren't given here. A pair of members is compared in the methods that have both. The methods disagree on it if two put it in opposite orders, each by more than any stated margin, and it's otherwise too close to tell if one is within that margin. Signs are counted likewise. A percentage is null where the mean size is within the margin. Agreement between methods doesn't show that they're right.", "quantities": [{"quantity": "the monoclinic (P2₁/c) phase's energy over that of the polar phase in the film's named orientation, in meV per formula unit"}, {"quantity": "the tetragonal (P4₂/nmc) phase's energy over that of the polar phase in the film's named orientation, in meV per formula unit"}, {"quantity": "the best-oriented polar phase's energy over that of the polar phase in the film's named orientation, in meV per formula unit"}, {"quantity": "the polar phase's gap, in eV", "methods_and_checks": ["DFT, from structures that the learned potential PET-MAD proposed. Each semilocal functional has its own relaxations, and any other method is a single point on those of r²SCAN+rVV10. A film is a bulk cell, strained from its own composition's stress-free polar phase. The gap counts a defect's level. The nearest checks against measurements follow. The HSE06 gap, against a film of Hf0.5Zr0.5O2: 6% too high on 1 value (mark 10%). This met our marks."], "agreement": {"margin": 0.03, "all methods": {"on_each_pair's_order": {"agree": 3, "disagree": 0}}}}, {"quantity": "the barrier to uniform reversal by the tetragonal structure, in meV per formula unit"}, {"quantity": "the barrier to uniform reversal across the cation planes, in meV per formula unit"}, {"quantity": "the barrier on the lowest free path found, in meV per formula unit"}, {"quantity": "the polarisation that reverses by the tetragonal structure, in μC/cm²", "methods_and_checks": ["DFT, from structures that the learned potential PET-MAD proposed. Each semilocal functional has its own relaxations, and any other method is a single point on those of r²SCAN+rVV10. A film is a bulk cell, strained from its own composition's stress-free polar phase. The nearest checks against measurements follow, for r²SCAN+rVV10. The polarisation by the tetragonal route, against spontaneous ones inferred from Y-doped HfO2 films: 12% off on 3 values (mark 20%). This met our marks. That polarisation, against √3 times the remanent one of (111) HfO2 films with Ce, Y or Zr: 2.1 times as large on 5 values (mark 20%); the changes are 46% off; 2 of 2 go the right way. This missed our marks. A remanent value counts only the part of a film that is polar and switches."], "agreement": {"margin": 0.3, "all methods": {"on_each_pair's_order": {"agree": 3, "disagree": 0}}}}, {"quantity": "the polarisation that reverses across the cation planes, in μC/cm²", "methods_and_checks": ["DFT, from structures that the learned potential PET-MAD proposed. Each semilocal functional has its own relaxations, and any other method is a single point on those of r²SCAN+rVV10. A film is a bulk cell, strained from its own composition's stress-free polar phase. The nearest checks against measurements follow, for r²SCAN+rVV10. The polarisation by the tetragonal route, against spontaneous ones inferred from Y-doped HfO2 films: 12% off on 3 values (mark 20%). This met our marks. That polarisation, against √3 times the remanent one of (111) HfO2 films with Ce, Y or Zr: 2.1 times as large on 5 values (mark 20%); the changes are 46% off; 2 of 2 go the right way. This missed our marks. A remanent value counts only the part of a film that is polar and switches."], "agreement": {"margin": 0.3, "all methods": {"on_each_pair's_order": {"agree": 3, "disagree": 0}}}}]}